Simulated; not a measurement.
{"material": "amorphous SiO₂/largely crystalline HfO₂ with an oxide layer of 50% V and 50% W", "family": "dipole layers between amorphous silica and largely crystalline hafnia", "design": {"dopant": "V", "codopant": "W", "share": 50}, "added_cations_1e14_per_cm2": {"V": 3.63, "W": 3.63}, "method": "Learned potentials made this structure. NEP89 quenched the two films, and PET-MAD relaxed them, and then, with every mass set to 25 u, melted the middle of the stack at 5000 K, held it at 3200 K for 4.5 ps, cooled it to 1400 K in 9 ps and then to 100 K, and relaxed it. r²SCAN at 500 eV (PAW, Γ point, dipole correction) then relaxed it for up to 12 steps, towards 0.12 eV/Å. Atoms tagged 0 stayed where the potentials put them, and those tagged 2 moved as one body. The undoped stacks' and crystalline oxides' values were calculated beforehand in the DFT code, with the same PAW files. A threshold shift is the vacuum step of a blank, which is the same stack with a layer of HfO₂, less this stack's. Each film's order is measured by the strongest Bragg peak of its outermost 12 cations, which is 1 in a perfect crystal. With only that many atoms, even a glass has a sizeable peak by chance. They are mostly atoms that are held during the melt, so either film can be less ordered nearer the layer. A cell counts only if a chain of bonds to oxygen joins the silica to the hafnia. By our own rule, a bond is within 1.25 times the sum of two covalent radii, or 3.1 Å for Ag, Cd, Hg, Tl, Pb, Bi and Po. This test wasn't applied to the blank's cells, or to those of the check against measurements.", "check_against_measurements": "This method missed its check: for six elements, differences between mean shifts were 0.32 V off, where 0.25 was allowed and predicting no change gives 0.44. That supports a large change's direction, and not its size. The other quantities are unchecked. No measured shift was compared for V. No measured shift was compared for W.", "limits": "There is no silicon channel, gate metal or fixed charge, and the layer was put at the interface by hand. The potentials have no explicit long-range electrostatics. PET-MAD's energies favour large dipoles more than r²SCAN's do, so it probably exaggerates differences between layers. The slab's free faces can set its gap. The melt's height is fixed by an assumed volume for each oxide, which the added thickness mostly repeats.", "zero_of_the_shifts": "The blank only adds HfO₂ to HfO₂, which should shift nothing, yet its vacuum step lies 0.26 ± 0.05 V from that of the stack with no layer, for an unknown cause. So the zero of these shifts is unsure by about that much, and those from the blank were mostly more negative than the measured ones. This layer's mean shift is negative from the blank and positive from the stack with no layer, so the calculation doesn't show which way it moves a threshold.", "threshold_shift_of_all_cells_V": {"mean": -0.227, "standard_error": 0.069, "cells": 107, "mean_from_the_stack_with_no_layer": 0.031}, "r2SCAN": {"vacuum_step_hafnia_less_silica_eV": -1.107, "slab_gap_eV": 1.854, "highest_filled_state_shares": {"Si": 0.0, "O": 0.92, "Hf": 0.04, "V": 0.04, "W": 0.0}, "lowest_empty_state_shares": {"Si": 0.0, "O": 0.22, "Hf": 0.02, "V": 0.75, "W": 0.0}, "threshold_shift_V": -1.198, "largest_force_left_eV_per_angstrom": 0.102, "dopants": {"V": {"effective_coordination_number": 3.98, "oxygen_bond_angstrom": 1.745, "share_of_its_oxygens_on_Si": 0.0, "share_of_its_oxygens_on_Hf": 0.82}, "W": {"effective_coordination_number": 4.17, "oxygen_bond_angstrom": 1.81, "share_of_its_oxygens_on_Si": 0.25, "share_of_its_oxygens_on_Hf": 0.25}}, "strongest_Bragg_peak_of_the_outermost": {"Hf": 1.0, "Si": 0.61}, "fewest_bonds_to_cut_to_part_the_films": 4, "Si_O_Si_bridges": 45, "oxygens_on_one_Si": 6, "O_O_bonds": 0}, "structure_from_the_learned_potentials": {"cell_angstrom": [10.5, 10.5, 30.0], "elements": "Si O Si Si Si O O Si O O Si O O O O O Si O Si O O O O Si O Si Si O O O O Si O O O Si Si Si O O O Si Si Si Si O Si O O O O O O Si O O Si O O O O O O O O O Si O O Si O O Hf Hf O O O O Hf O Hf O O O O O O O Hf O O O O Hf Hf O O O Hf Hf O O Hf Hf O O O Hf O O O O O O O Hf Hf O Hf O O O O O O O O Hf O Hf O Hf Hf O O Hf O Hf O Hf O Hf Hf O O O O O V O O O O W O O O W O O V O O O O O O W V W V O O O", "tags": "000101000001100001110101011000110100001110110110101011000011010011101011212221211122111211212222122122212211221122212211112211121211211221221111111111111111111111111111111111", "positions_angstrom": [[4.517, 4.554, 6.013], [3.075, 4.313, 6.706], [4.161, 9.939, 6.03], [8.89, 7.722, 12.254], [8.043, 7.101, 6.096], [4.401, 0.459, 10.021], [4.951, 3.144, 5.356], [3.866, 0.668, 8.511], [1.1, 3.578, 8.373], [8.564, 9.489, 8.461], [5.426, 1.963, 6.373], [9.678, 0.538, 10.439], [9.608, 1.289, 13.025], [9.339, 2.092, 8.101], [1.422, 2.11, 6.266], [8.844, 5.83, 5.499], [1.598, 0.598, 6.846], [1.714, 6.847, 15.993], [5.668, 0.434, 11.056], [8.775, 8.676, 10.949], [9.036, 8.365, 6.157], [1.954, 3.431, 14.032], [6.899, 2.22, 6.939], [8.902, 2.711, 13.402], [2.257, 0.732, 8.324], [5.356, 5.987, 10.949], [8.502, 9.973, 10.013], [7.51, 6.721, 7.593], [4.508, 1.939, 7.727], [8.569, 0.456, 6.204], [2.332, 8.048, 12.831], [1.052, 8.908, 13.299], [5.689, 4.797, 7.12], [5.538, 1.86, 11.801], [2.621, 10.382, 5.81], [6.006, 6.187, 7.892], [9.541, 4.578, 6.214], [8.461, 1.982, 6.72], [6.209, 7.305, 11.313], [5.531, 5.894, 9.373], [3.432, 3.517, 11.669], [9.264, 9.726, 6.994], [6.116, 3.24, 12.402], [3.49, 6.95, 12.928], [1.624, 3.633, 6.82], [1.121, 2.032, 11.473], [0.029, 0.82, 11.778], [5.227, 0.574, 5.558], [9.057, 6.162, 11.704], [0.638, 4.596, 5.955], [4.866, 7.593, 13.511], [5.017, 7.252, 7.171], [0.942, 10.087, 12.194], [6.075, 8.254, 12.637], [9.304, 4.631, 7.848], [4.519, 5.859, 5.022], [5.155, 7.275, 5.545], [0.322, 10.137, 7.039], [7.099, 8.652, 17.531], [5.619, 9.74, 12.157], [6.736, 7.377, 5.161], [9.976, 3.835, 12.826], [4.384, 8.617, 5.123], [4.37, 9.854, 7.669], [10.208, 8.007, 13.142], [9.62, 3.862, 10.248], [9.916, 4.826, 11.522], [8.979, 3.137, 5.698], [3.841, 6.298, 11.476], [10.008, 3.449, 8.733], [7.074, 0.208, 10.254], [7.602, 8.06, 13.199], [3.702, 2.957, 23.458], [2.012, 6.856, 20.728], [8.945, 1.546, 22.973], [3.704, 1.585, 24.932], [1.955, 4.075, 23.156], [8.99, 7.9, 19.416], [0.203, 2.96, 23.453], [7.23, 2.3, 21.443], [5.373, 1.772, 20.706], [1.901, 8.719, 19.813], [5.45, 1.546, 22.972], [3.7, 6.844, 24.903], [0.208, 1.572, 16.069], [0.107, 7.813, 21.345], [0.431, 0.508, 20.787], [1.957, 9.332, 23.144], [5.186, 6.517, 20.826], [8.573, 10.426, 20.066], [7.202, 4.405, 24.977], [8.879, 4.407, 20.061], [3.699, 4.402, 24.978], [0.205, 8.215, 23.424], [5.45, 5.553, 24.542], [8.951, 4.072, 23.161], [4.191, 2.514, 18.895], [3.708, 9.641, 24.962], [8.955, 0.29, 24.55], [10.474, 9.344, 19.754], [5.45, 4.073, 23.166], [0.204, 4.405, 24.971], [7.205, 8.211, 23.428], [1.31, 0.022, 16.472], [0.202, 6.845, 24.896], [5.448, 6.8, 22.95], [2.757, 1.451, 17.044], [8.977, 6.463, 20.8], [5.46, 9.329, 23.147], [1.954, 6.804, 22.946], [3.736, 2.785, 21.41], [4.412, 7.05, 16.568], [7.2, 1.587, 24.934], [0.206, 9.642, 24.962], [0.204, 1.586, 24.923], [9.082, 1.717, 20.822], [3.706, 8.212, 23.426], [7.2, 6.845, 24.905], [9.096, 2.305, 16.878], [3.511, 5.572, 20.977], [5.402, 7.861, 19.213], [6.941, 5.366, 20.925], [8.946, 6.801, 22.947], [7.209, 9.642, 24.968], [6.369, 5.44, 15.824], [3.836, 8.127, 21.239], [7.316, 3.417, 17.094], [1.954, 5.553, 24.535], [5.749, 10.341, 20.3], [7.2, 2.959, 23.459], [0.199, 2.958, 21.331], [7.196, 9.052, 19.588], [8.952, 5.553, 24.537], [5.453, 5.404, 18.9], [7.217, 7.873, 21.253], [5.457, 0.291, 24.551], [1.958, 1.548, 22.971], [6.254, 6.817, 17.439], [8.955, 9.33, 23.145], [1.958, 0.291, 24.548], [5.679, 3.507, 13.95], [1.957, 1.914, 20.857], [3.868, 9.39, 19.452], [6.112, 9.486, 15.155], [6.473, 2.971, 19.348], [8.438, 2.865, 14.918], [7.704, 2.985, 12.376], [0.458, 5.612, 20.055], [10.459, 4.034, 19.181], [8.015, 0.626, 16.991], [5.056, 10.299, 17.82], [1.074, 5.057, 11.473], [3.286, 0.555, 20.252], [6.314, 10.491, 16.536], [0.03, 5.165, 14.907], [1.238, 9.515, 14.773], [0.194, 9.835, 17.866], [1.847, 3.528, 12.248], [2.842, 9.12, 17.438], [2.061, 4.207, 16.677], [6.978, 4.586, 19.308], [1.697, 3.132, 19.102], [5.899, 4.606, 11.575], [2.717, 6.649, 18.629], [4.491, 3.706, 16.632], [9.581, 2.31, 18.918], [2.924, 5.746, 13.874], [1.695, 5.142, 15.216], [3.101, 2.906, 17.763], [6.064, 3.646, 15.799], [2.895, 7.417, 17.169], [10.129, 4.319, 17.626], [5.855, 1.615, 15.837], [7.787, 5.788, 18.247]]}, "structure_after_r2SCAN": {"cell_angstrom": [10.5, 10.5, 30.0], "elements": "Si O Si Si Si O O Si O O Si O O O O O Si O Si O O O O Si O Si Si O O O O Si O O O Si Si Si O O O Si Si Si Si O Si O O O O O O Si O O Si O O O O O O O O O Si O O Si O O Hf Hf O O O O Hf O Hf O O O O O O O Hf O O O O Hf Hf O O O Hf Hf O O Hf Hf O O O Hf O O O O O O O Hf Hf O Hf O O O O O O O O Hf O Hf O Hf Hf O O Hf O Hf O Hf O Hf Hf O O O O O V O O O O W O O O W O O V O O O O O O W V W V O O O", "tags": "000101000001100001110101011000110100001110110110101011000011010011101011212221211122111211212222122122212211221122212211112211121211211221221111111111111111111111111111111111", "positions_angstrom": [[4.517, 4.554, 6.013], [3.075, 4.313, 6.706], [4.161, 9.939, 6.03], [8.951, 7.675, 12.252], [8.043, 7.101, 6.096], [4.422, 0.423, 10.011], [4.951, 3.144, 5.356], [3.866, 0.668, 8.511], [1.1, 3.578, 8.373], [8.564, 9.489, 8.461], [5.426, 1.963, 6.373], [9.722, 0.47, 10.431], [9.717, 1.197, 13.01], [9.339, 2.092, 8.101], [1.422, 2.11, 6.266], [8.844, 5.83, 5.499], [1.598, 0.598, 6.846], [1.822, 6.701, 15.987], [5.683, 0.347, 11.051], [8.812, 8.611, 10.933], [9.036, 8.365, 6.157], [2.035, 3.332, 13.948], [6.899, 2.22, 6.939], [8.982, 2.607, 13.372], [2.257, 0.732, 8.324], [5.444, 5.893, 10.962], [8.531, 9.924, 10.023], [7.51, 6.721, 7.593], [4.508, 1.939, 7.727], [8.569, 0.456, 6.204], [2.407, 7.947, 12.792], [1.148, 8.841, 13.25], [5.689, 4.797, 7.12], [5.567, 1.755, 11.826], [2.621, 10.382, 5.81], [6.006, 6.187, 7.892], [9.541, 4.578, 6.214], [8.461, 1.982, 6.72], [6.319, 7.172, 11.393], [5.57, 5.897, 9.379], [3.481, 3.448, 11.549], [9.264, 9.726, 6.994], [6.198, 3.132, 12.371], [3.568, 6.858, 12.932], [1.624, 3.633, 6.82], [1.177, 1.97, 11.396], [0.12, 0.744, 11.741], [5.227, 0.574, 5.558], [9.106, 6.105, 11.74], [0.638, 4.596, 5.955], [4.928, 7.512, 13.538], [5.017, 7.252, 7.171], [1.049, 10.014, 12.132], [6.144, 8.178, 12.678], [9.304, 4.631, 7.848], [4.519, 5.859, 5.022], [5.155, 7.275, 5.545], [0.322, 10.137, 7.039], [7.274, 8.569, 17.423], [5.635, 9.624, 12.122], [6.736, 7.377, 5.161], [10.034, 3.752, 12.802], [4.384, 8.617, 5.123], [4.37, 9.854, 7.669], [10.284, 7.971, 13.11], [9.628, 3.841, 10.248], [9.966, 4.776, 11.531], [8.979, 3.137, 5.698], [3.936, 6.206, 11.488], [10.008, 3.449, 8.733], [7.103, 0.149, 10.274], [7.686, 8.027, 13.219], [3.922, 2.885, 23.404], [2.234, 6.778, 20.687], [9.166, 1.474, 22.919], [3.924, 1.513, 24.878], [2.175, 4.003, 23.102], [9.2, 7.79, 19.332], [0.424, 2.889, 23.4], [7.456, 2.204, 21.377], [5.585, 1.697, 20.652], [2.115, 8.624, 19.754], [5.671, 1.475, 22.918], [3.92, 6.773, 24.849], [0.331, 1.495, 16.021], [0.314, 7.738, 21.286], [0.652, 0.412, 20.738], [2.178, 9.26, 23.09], [5.404, 6.471, 20.778], [8.8, 10.313, 20.01], [7.423, 4.334, 24.923], [9.073, 4.414, 19.976], [3.919, 4.331, 24.924], [0.426, 8.143, 23.37], [5.671, 5.481, 24.488], [9.171, 4.0, 23.108], [4.384, 2.404, 18.831], [3.929, 9.569, 24.908], [9.176, 0.219, 24.496], [10.69, 9.247, 19.7], [5.671, 4.001, 23.112], [0.425, 4.334, 24.917], [7.426, 8.14, 23.374], [1.454, -0.045, 16.413], [0.422, 6.773, 24.842], [5.668, 6.728, 22.896], [2.911, 1.332, 16.997], [9.176, 6.41, 20.763], [5.68, 9.258, 23.093], [2.175, 6.733, 22.892], [3.947, 2.704, 21.351], [4.562, 6.953, 16.495], [7.42, 1.515, 24.88], [0.427, 9.571, 24.908], [0.425, 1.514, 24.869], [9.3, 1.584, 20.784], [3.927, 8.141, 23.372], [7.42, 6.774, 24.851], [9.234, 2.215, 16.868], [3.744, 5.511, 20.933], [5.62, 7.792, 19.141], [7.148, 5.322, 20.841], [9.167, 6.73, 22.893], [7.43, 9.57, 24.914], [6.524, 5.337, 15.743], [4.057, 8.066, 21.178], [7.444, 3.316, 17.07], [2.174, 5.481, 24.481], [5.976, 10.282, 20.168], [7.42, 2.887, 23.405], [0.401, 2.878, 21.256], [7.416, 8.967, 19.499], [9.172, 5.481, 24.483], [5.626, 5.342, 18.814], [7.439, 7.822, 21.192], [5.678, 0.219, 24.497], [2.179, 1.477, 22.917], [6.423, 6.735, 17.336], [9.175, 9.258, 23.091], [2.178, 0.219, 24.494], [5.77, 3.431, 13.906], [2.177, 1.824, 20.8], [4.073, 9.31, 19.367], [6.277, 9.401, 15.034], [6.654, 2.936, 19.331], [8.526, 2.77, 14.889], [7.78, 2.839, 12.335], [0.705, 5.506, 20.042], [10.645, 3.969, 19.178], [8.151, 0.546, 16.984], [5.194, 10.177, 17.688], [1.118, 5.009, 11.454], [3.501, 0.46, 20.196], [6.48, 10.38, 16.444], [0.114, 5.034, 14.906], [1.362, 9.441, 14.719], [0.363, 9.778, 17.822], [1.912, 3.466, 12.17], [2.976, 9.007, 17.37], [2.178, 4.033, 16.617], [7.152, 4.546, 19.216], [1.891, 3.018, 19.042], [5.981, 4.472, 11.501], [2.91, 6.548, 18.572], [4.626, 3.599, 16.562], [9.733, 2.239, 18.888], [3.008, 5.645, 13.856], [1.785, 5.005, 15.19], [3.271, 2.79, 17.716], [6.215, 3.549, 15.751], [3.041, 7.309, 17.106], [10.314, 4.253, 17.62], [6.03, 1.514, 15.758], [7.946, 5.691, 18.097]]}, "notes_on_the_results": {"note": "This is one small cell. Its step scatters from cell to cell by 0.6 to 1.2 V, depending on the layer, so only the mean of many is a prediction. A state's shares are as the DFT code divides it among the atoms, and another division would give other shares. In 26 of the 107 cells in the mean, cutting 3 bonds or fewer would part the two films. The other 81 have a mean shift of −0.27 ± 0.08 V."}, "run_times": ["melt and quench of 2 cells with the learned potential PET-MAD, 64 runs (174 atoms): 2,150 to 5,982 s each on 4 vCPUs (AMD EPYC, Intel Xeon).", "r²SCAN relaxation, 128 runs (174 atoms): 134 to 1,128 s each on 16 vCPUs (AMD EPYC, Intel Xeon).", "HSE06 single point (174 atoms): 727 s on 16 vCPUs (AMD EPYC)."]}